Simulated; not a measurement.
{"material": "AlN with Fe on 4.17% of the cation sites, stress-free", "series": ["AlN with 2 X on cation sites, in a cell of 48 formula units, stress-free: the element X changes", "AlN with n Fe on cation sites, in a cell of 48 formula units, stress-free: the number n changes"], "method": "Plane-wave PAW DFT in our DFT code, with static nuclei, in a neutral periodic cell of 48 formula units, Al46Fe2N48. Structures were searched with the learned potential PET-MAD, which also proposed the steps, and relaxed on r²SCAN+rVV10's forces at the k-point (¼, ¼, ¼). Values in r²SCAN, PBEsol and LDA are each relaxed again in that functional, on its own lattice, and HSE06's are single points on the r²SCAN+rVV10 structures. Energies, gaps and charges are taken on four k-points that include Γ, after a search for lower electronic states, which also tries spin in the main method, and in the others if the gap is narrow. A gap is between the last filled and the first empty level there, a defect's included. The smooth cutoff is centred at 570 eV, or 510 eV in HSE06. The cell's size and c/a are free, and it keeps its hexagonal shape. The cations are in one fixed quasi-random arrangement. The moments of Fe start high and parallel, and there is no Hubbard U. The search for lower states seldom changes that order, though opposed moments can lie lower, and by unlike amounts in different structures. Coordinations are Hoppe's effective ones, with their weighted bond lengths. The dopants' and vacancies' sites aren't searched again in the reversed state, so it can differ in energy. Uniform reversal is a climbing elastic band on which the columns of atoms along c are held in step. The atoms are otherwise free. A barrier is its top over the starting state. That top wasn't tested for a second unstable direction, so a lower way may lie beside it. The polarisation is half the charge that a reversal moves along c, by Berry phases. Those phases, and the images' and the reversed state's energies, are at (¼, ¼, ¼). The steepest slope is the field along c at which the band's own path would run downhill throughout. Nothing is relaxed in a field, so it only estimates the intrinsic coercive field. Real films switch by nuclei and moving walls, at lower fields. The free path holds no atoms, and its barrier depends on the cell's size. It was searched with PET-MAD, on which its way between the saddles rests. The other methods have only the saddle that is highest in the main one.", "known_errors": ["The checks against measurements give mean differences, for r²SCAN+rVV10 unless another method is named. Our marks were set beforehand. A value's is in brackets, and changes between compositions or stresses have to be within 50% of their size, with 80% going the right way.", "The polarisation, against the remanent one of AlScN, AlBN, AlYN, AlGdN, GaScN and ZnMgO films: 7% off on 15 values (mark 10%); the changes are 37% off; 6 of 6 go the right way. This met our marks.", "The steepest slope of a uniform reversal's energy against its polarisation, in stress-free cells, against alloy films' coercive fields: 4.0 times as large on 9 values (mark 50%). This missed our marks. In clamped AlScN it's 6 times. Films switch by nuclei and moving walls.", "That slope's relative changes, against those of coercive fields: the changes are 39% off; 12 of 14 go the right way. This met our marks.", "Barriers have no measured values. Other dopants weren't checked, nor the effects of vacancies.", "VASP's r²SCAN+rVV10 differs by 1% on 6 barriers (of 228 meV per formula unit on average).", "In undoped crystals, on 24 barriers (of 409 meV per formula unit on average), the differences from the RPA are 3% for r²SCAN+rVV10, 4% for r²SCAN, 8% for PBEsol, 4% for LDA and 2% for HSE06.", "The free path is searched twice, the second time harder, and the lower sound one is kept. ", "Our DFT code warns that the Berry phases' mesh is coarse, but 2×2×4 k-points changed 7 polarisations by 0.2% at most.", "Another quasi-random arrangement of the dopants changed 12 uniform barriers by 4% on average, and 19 meV per formula unit at most."], "starting_state": {"r²SCAN+rVV10": {"a_A": 3.109, "c_A": 4.982, "c_over_a": 1.602, "mean_u": 0.3816, "least_and_most_buckling_of_a_column_A": [0.55, 0.6], "volume_per_cation_site_A3": 20.85, "by_element": {"Al": {"coordination": 4.0, "bond_A": 1.889, "bader_charge_e": 2.5}, "Fe": {"coordination": 4.0, "bond_A": 1.958, "bader_charge_e": 1.53}, "N": {"coordination": 4.0, "bond_A": 1.892, "bader_charge_e": -2.46}}, "moment_muB": 10.0}, "gap_eV": {"r²SCAN+rVV10": 2.2, "HSE06": 3.8}}, "uniform_reversal": {"by the layered hexagonal structure": {"motion": "Each buckled layer flattens, and buckles the other way.", "barrier_meV_per_formula_unit": {"r²SCAN+rVV10": 221.5, "r²SCAN": 230.2, "PBEsol": 189.8, "LDA": 189.0, "HSE06": 219.3}, "polarisation_uC_per_cm2": {"r²SCAN+rVV10": 134.7, "r²SCAN": 134.4, "PBEsol": 133.7}, "no_polarisation": {"LDA": "The gap falls under 0.15 eV on this route."}, "steepest_slope_as_a_field_there_and_back_MV_per_cm": {"r²SCAN+rVV10": [31.3, 31.3], "r²SCAN": [32.0, 32.0], "PBEsol": [27.2, 27.2]}, "reversed_state's_energy_meV_per_formula_unit": {"r²SCAN+rVV10": 0.0, "r²SCAN": 0.0, "PBEsol": 0.0, "LDA": 0.0}, "r²SCAN+rVV10": {"anions'_mean_travel_against_the_cations_A": 1.18, "effective_charge_of_an_anion_over_that_travel_e": -2.97, "images": {"charge_switched_uC_per_cm2": [0.0, 8.4, 20.4, 38.3, 63.7, 97.3, 135.0, 172.0, 205.7, 231.2, 249.0, 260.9, 269.3], "energy_meV_per_formula_unit": [0.0, 18.4, 66.0, 133.6, 196.4, 221.7, 213.8, 221.7, 196.4, 133.0, 65.5, 18.5, 0.0], "largest_force_left_eV_per_A": 0.08}}, "top": {"r²SCAN+rVV10": {"a_A": 3.267, "c_A": 4.265, "c_over_a": 1.305, "mean_u": 0.5304, "least_and_most_buckling_of_a_column_A": [-0.13, -0.12], "volume_per_cation_site_A3": 19.71, "by_element": {"Al": {"coordination": 4.3, "bond_A": 1.925, "bader_charge_e": 2.52}, "Fe": {"coordination": 4.4, "bond_A": 1.993, "bader_charge_e": 1.56}, "N": {"coordination": 4.3, "bond_A": 1.927, "bader_charge_e": -2.48}}, "moment_muB": 10.0}, "gap_eV": {"r²SCAN+rVV10": 1.35, "HSE06": 2.67}}}}, "lowest_free_path_found": {"search": "PET-MAD relaxed 10 paths, towards 1 reversed state. The one that was kept, by its r²SCAN+rVV10 top, began as the route by the layered hexagonal structure, taken by single columns. It has 22 high summits in PET-MAD, of which r²SCAN+rVV10 refined 1.", "barrier_meV_per_formula_unit": {"r²SCAN+rVV10": 92.8, "r²SCAN": 89.2, "PBEsol": 90.7, "LDA": 94.2, "HSE06": 89.8}, "r²SCAN+rVV10": {"barrier_eV_per_cell": 4.45, "barrier_over_the_lowest_uniform_one": 0.42, "columns_at_the_top": {"under a fifth of the way": 18, "on their way": 1, "over four fifths of the way": 5}}, "top": {"r²SCAN+rVV10": {"a_A": 3.12, "c_A": 5.044, "c_over_a": 1.616, "mean_u": 0.4356, "least_and_most_buckling_of_a_column_A": [-0.62, 0.63], "volume_per_cation_site_A3": 21.27, "by_element": {"Al": {"coordination": 3.9, "bond_A": 1.884, "bader_charge_e": 2.5}, "Fe": {"coordination": 4.0, "bond_A": 1.965, "bader_charge_e": 1.52}, "N": {"coordination": 3.9, "bond_A": 1.887, "bader_charge_e": -2.46}}, "moment_muB": 10.0}, "gap_eV": {"r²SCAN+rVV10": 2.06, "HSE06": 3.56}}}, "changes": {"from": "AlN, stress-free", "the barrier to uniform reversal by the layered hexagonal structure, in meV per formula unit": {"r²SCAN+rVV10": -4.7, "r²SCAN": -4.6, "PBEsol": -4.7, "LDA": -5.1, "HSE06": -4.3, "methods_agree_on_the_sign": "yes"}, "the barrier on the lowest free path found, in meV per formula unit": {"r²SCAN+rVV10": -2.2, "r²SCAN": -2.2, "PBEsol": -1.8, "LDA": -1.8, "HSE06": -2.2, "methods_agree_on_the_sign": "too close to tell"}, "the polarisation that reverses by the layered hexagonal structure, in μC/cm²": {"r²SCAN+rVV10": -0.3, "r²SCAN": -0.3, "PBEsol": -0.1, "methods_agree_on_the_sign": "too close to tell among these, but there is no value in LDA"}}, "r²SCAN+rVV10_structure_at_the_top_by_the_layered_hexagonal_structure": {"cell_A": [[9.801, 0.0, 0.0], [0.0, 11.317, 0.0], [0.0, 0.0, 8.53]], "fractional_positions": {"Al": "0.0002 0.0002 0.9626; 0.1665 0.2505 0.9623; 0.0006 0.1668 0.2124; 0.1665 0.4169 0.2126; 0.9989 0.0005 0.4629; 0.1654 0.2516 0.4632; 0.0002 0.1668 0.7132; 0.1664 0.4170 0.7130; 0.9998 0.4999 0.9627; 0.1665 0.7496 0.9624; 0.0010 0.6662 0.2125; 0.1658 0.9159 0.2124; 0.9994 0.4999 0.4629; 0.1659 0.7482 0.4631; 0.9998 0.6664 0.7130; 0.1665 0.9163 0.7131; 0.3330 0.0002 0.9637; 0.5000 0.2500 0.9625; 0.3327 0.1678 0.2122; 0.4989 0.4155 0.2126; 0.5010 0.2512 0.4631; 0.3331 0.1670 0.7133; 0.5001 0.4166 0.7129; 0.3333 0.4998 0.9624; 0.4993 0.7502 0.9622; 0.3319 0.6661 0.2126; 0.5001 0.9178 0.2123; 0.3333 0.4997 0.4632; 0.5006 0.7485 0.4633; 0.3332 0.6664 0.7128; 0.5001 0.9168 0.7132; 0.6668 0.0003 0.9627; 0.8335 0.2496 0.9626; 0.6667 0.1670 0.2127; 0.8346 0.4150 0.2125; 0.6681 0.0005 0.4628; 0.8336 0.2498 0.4630; 0.6667 0.1668 0.7130; 0.8335 0.4162 0.7131; 0.6669 0.4989 0.9625; 0.8342 0.7507 0.9621; 0.8341 0.9184 0.2126; 0.6673 0.4996 0.4631; 0.8335 0.7504 0.4635; 0.6669 0.6664 0.7140; 0.8335 0.9171 0.7129", "Fe": "0.3331 0.0002 0.4624; 0.6670 0.6665 0.2121", "N": "0.0006 0.0010 0.2278; 0.1663 0.2506 0.2281; 0.0001 0.1669 0.4784; 0.1660 0.4176 0.4782; 0.0002 0.0003 0.7282; 0.1664 0.2505 0.7280; 0.0003 0.1668 0.9776; 0.1666 0.4170 0.9778; 0.9999 0.4998 0.2277; 0.1665 0.7494 0.2281; 0.9993 0.6657 0.4783; 0.1611 0.9135 0.4781; 0.9997 0.4999 0.7284; 0.1666 0.7495 0.7279; 0.9999 0.6664 0.9777; 0.1658 0.9159 0.9780; 0.3325 0.0008 0.2213; 0.4997 0.2494 0.2281; 0.3331 0.1725 0.4785; 0.5004 0.4173 0.4781; 0.3331 0.0001 0.7333; 0.5002 0.2500 0.7280; 0.3331 0.1677 0.9776; 0.4997 0.4165 0.9779; 0.3332 0.4997 0.2281; 0.4945 0.7525 0.2281; 0.3333 0.6661 0.4782; 0.5056 0.9141 0.4783; 0.3334 0.4998 0.7279; 0.4992 0.7502 0.7282; 0.3331 0.6663 0.9778; 0.5007 0.9166 0.9780; 0.6669 0.0006 0.2278; 0.8340 0.2490 0.2280; 0.6669 0.1670 0.4780; 0.8336 0.4161 0.4781; 0.6668 0.0004 0.7283; 0.8334 0.2497 0.7281; 0.6666 0.1669 0.9780; 0.8337 0.4161 0.9779; 0.6669 0.4941 0.2278; 0.8389 0.7532 0.2283; 0.6674 0.6659 0.4835; 0.8334 0.9172 0.4782; 0.6669 0.4990 0.7285; 0.8341 0.7507 0.7280; 0.6669 0.6665 0.9712; 0.8334 0.9172 0.9779"}}, "run_times": ["one route's r²SCAN+rVV10 relaxations and elastic bands in our DFT code, with starts and steps from PET-MAD (96 atoms): 834 s on 8 vCPUs (AMD EPYC 9755).", "a search for paths with PET-MAD, and its r²SCAN+rVV10 saddles in our DFT code, 2 runs (96 atoms): 2,211 to 4,747 s each on 16 vCPUs (Intel Xeon 6975P-C).", "r²SCAN+rVV10 single points in our DFT code, with a search for lower electronic states and Bader charges (96 atoms): 1,427 s on 8 vCPUs (AMD EPYC 9755).", "the phases, bands and saddle relaxed again in r²SCAN, in our DFT code, with steps from PET-MAD (96 atoms): 1,675 s on 8 vCPUs (Intel Xeon Platinum 8375C).", "r²SCAN single points in our DFT code, with a search for lower electronic states (96 atoms): 1,330 s on 8 vCPUs (AMD EPYC 9755).", "the phases, bands and saddle relaxed again in PBEsol, in our DFT code, with steps from PET-MAD (96 atoms): 404 s on 8 vCPUs (AMD EPYC 9755).", "PBEsol single points in our DFT code, with a search for lower electronic states (96 atoms): 659 s on 8 vCPUs (AMD EPYC 9755).", "the phases, bands and saddle relaxed again in LDA, in our DFT code, with steps from PET-MAD (96 atoms): 932 s on 8 vCPUs (AMD EPYC 9755).", "LDA single points in our DFT code, with a search for lower electronic states (96 atoms): 613 s on 8 vCPUs (Intel Xeon Platinum 8488C).", "HSE06 single points in our DFT code, with a search for lower electronic states (96 atoms): 91 s on one H100.", "r²SCAN+rVV10 single points in our DFT code, with a search for lower electronic states and Berry phases (96 atoms): 1,516 s on 8 vCPUs (AMD EPYC 9755).", "r²SCAN single points in our DFT code, with a search for lower electronic states and Berry phases (96 atoms): 1,411 s on 8 vCPUs (AMD EPYC 9755).", "PBEsol single points in our DFT code, with a search for lower electronic states and Berry phases (96 atoms): 468 s on 8 vCPUs (AMD EPYC 9755).", "LDA single points in our DFT code, with a search for lower electronic states and Berry phases (96 atoms): 457 s on 8 vCPUs (Intel Xeon 6975P-C)."]}